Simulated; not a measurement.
{"formula": "AuI", "space_group": "P4_2/ncm", "property": "relaxed structure and ground state", "method": {"name": "PBE", "program": "dft", "in_general": "The crystal is relaxed with density functional theory in a plane-wave PAW code, using PBE, a GGA functional, with spin. DFT starts from a learned potential's guess (PET-MAD or PET-OMat) where that lies near the starting structure, and from the starting structure too where the guess goes far. A few collinear magnetic orders are tried wherever a moment survives, and the relaxation keeps the starting symmetry unless such an order lowers it. All this is at 0 K, for perfectly ordered crystals, without zero-point energy, spin–orbit coupling, a Hubbard U or long-range dispersion forces.", "caveats": ["Spin–orbit coupling, which is left out, may narrow this gap. In our tests on 207 iodides, pooled over methods from PBE and r²SCAN to hybrids and G₀W₀, it took 0.2 eV off the gap in the median, and up to 0.5."]}, "caution": "Some of these results are doubtful; see the notes after them.", "values": {"volume_Å3_per_atom": 39.08, "density_g_per_cm3": 6.88, "formation_energy_eV_per_atom": -0.072, "band_gap_eV": 2.09, "least_direct_gap_eV": 2.11, "magnetic_order": "none"}, "structure": {"origin_choice": 2, "cell": {"a": 4.607, "c": 14.729}, "sites": [["Au", "4c", 0, 0, 0.5], ["I", "4e", 0.25, 0.25, 0.1392]], "relaxed_in": "PBE", "starting_structure": "a measured one from the Crystallography Open Database", "before_relaxation": {"space_group": "P4_2/ncm", "origin_choice": 2, "cell": {"a": 4.35, "c": 13.73}, "sites": [["Au", "4c", 0, 0, 0.5], ["I", "4e", 0.25, 0.25, 0.153]]}}, "measured": ["Measured at an unlisted temperature: a = 4.350 Å and c = 13.730 Å (Wyckoff, Crystal Structures, volume 1, 1963; COD 9008986). The relaxed volume is 20.3% larger. In the measured cell, the relaxed fractional coordinates put every atom within 0.19 Å of its measured place."], "notes_on_the_results": {"notes": ["Relaxed AuI: space group P4_2/ncm, 8 atoms in the primitive cell, 39.08 Å³ per atom, 6.88 g/cm³", "Neighbours: Au has 2 I at 2.62 Å (180° apart) and 4 Au at 3.26 Å. I has 2 Au at 2.62 Å (77° apart).", "The strongest bonds, judged by their lengths, form layers, and the shortest contact between those is I–I at 4.61 Å.", "Formation energy: −0.072 eV per atom, from fcc Au (space group Fm-3m) and solid I₂ (space group Cmce).", "Magnetism: no moments survive from a start with parallel spins.", "Band gap (PBE): 2.09 eV, indirect, from Γ to a point near k = (0.46, 0, 0). The least direct gap is 2.11 eV, at Γ. Spin–orbit coupling, which is left out, may narrow this gap. In our tests on 207 iodides, pooled over methods from PBE and r²SCAN to hybrids and G₀W₀, it took 0.2 eV off the gap in the median, and up to 0.5. Here k is in the reciprocal axes of the conventional cell."], "on_the_method": {"caveats": ["Its layers, chains or molecules are all but unbound in this functional, so its volume probably depends on where the relaxation stopped."]}}, "run_times": {"this_calculation": ["PBE single point (8 atoms, 32 k-points, spin-polarised): 7 s on 4 vCPUs (AMD EPYC).", "PBE relaxation, 3 runs (8 atoms): from 8 s (32 k-points, 2 steps) to 18 s (128 k-points, 5 steps) on 4 vCPUs (AMD EPYC), summing to 43 s.", "PBE single point with band energies, 3 runs (8 atoms, 32 k-points): from 7 s (bands at 12 k-points) to 14 s (bands at 64 k-points) on 4 vCPUs (AMD EPYC), summing to 29 s.", "Together these used 5.3 vCPU-minutes."]}}